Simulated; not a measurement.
{"formula": "PtSe2", "space_group": "P-3m1", "property": "relaxed structure and ground state", "method": {"name": "r²SCAN+rVV10", "program": "dft", "spin_orbit_shift_from": {"band gap": "r²SCAN+rVV10+SOC", "formation energy": "r²SCAN+rVV10+SOC"}, "in_general": "The crystal is relaxed with density functional theory in a plane-wave PAW code, using r²SCAN+rVV10, with spin. That is r²SCAN, a meta-GGA functional, with the nonlocal rVV10 term for dispersion forces. DFT starts from a learned potential's guess (PET-MAD or PET-OMat) where that lies near the starting structure, and from the starting structure too where the guess goes far. A few collinear magnetic orders are tried wherever a moment survives, and the relaxation keeps the starting symmetry unless such an order lowers it. All this is at 0 K, for perfectly ordered crystals, without zero-point energy, spin–orbit coupling or a Hubbard U."}, "structure": {"cell": {"a": 3.729, "c": 5.271}, "sites": [["Pt", "1a", 0, 0, 0], ["Se", "2d", "1/3", "2/3", 0.2464]], "relaxed_in": "r²SCAN+rVV10", "starting_structure": "a measured one from the Crystallography Open Database", "before_relaxation": {"space_group": "P-3m1", "cell": {"a": 3.731, "c": 5.072}, "sites": [["Pt", "1a", 0, 0, 0], ["Se", "2d", "1/3", "2/3", 0.25]]}}, "values": {"volume_Å3_per_atom": 21.16, "density_g_per_cm3": 9.23, "formation_energy_eV_per_atom": -0.443, "cohesive_energy_eV_per_atom": 4.28, "band_gap_eV": 0.0, "formation_energy_with_spin_orbit_eV_per_atom": -0.435, "band_gap_with_spin_orbit_eV": 0.0, "magnetic_order": "none"}, "measured": ["Measured at an unlisted temperature: a = 3.731 Å and c = 5.072 Å (Zeitschrift für Physikalische Chemie, Abteilung B: Chemie der Elementarprozesse, Aufbau der Materie 2, 349, 1929; COD 1539198). Cells that old were often given in kX units, and so may be 0.2% too short. The relaxed volume is 3.8% larger. In the measured cell, the relaxed fractional coordinates put every atom within 0.02 Å of its measured place."], "notes_on_the_results": {"notes": ["Relaxed PtSe₂: space group P-3m1, 3 atoms in the primitive cell, 21.16 Å³ per atom, 9.23 g/cm³", "Neighbours: Pt has 6 Se at 2.51 Å [PtSe₆ octahedron, angles 84 to 96°]. Se has 3 Pt at 2.51 Å. The shortest Pt–Pt distance is 3.73 Å.", "The strongest bonds, judged by their lengths, form layers, and the shortest contact between those is Se–Se at 3.43 Å.", "Formation energy: −0.443 eV per atom, from fcc Pt (space group Fm-3m) and trigonal Se (space group P3_121).", "Magnetism: no moments. No lower state came from starting with parallel spins.", "Band gap (r²SCAN+rVV10): none, as the valence and conduction bands overlap, by at least 0.22 eV. The density of states at the Fermi level, averaged over about 0.1 eV, is 0.08 per eV per atom.", "Band gap in r²SCAN+rVV10, with spin–orbit coupling: none, as the valence and conduction bands overlap by at least 0.20 eV. Without it there is none, as they overlap by at least 0.22 eV. The two overlaps come from different k-points, so a change in them needn't all be the coupling's. The coupling raises the density of states at the Fermi level by 0.01 per eV per atom, to 0.09.", "In r²SCAN+rVV10 the coupling raises the formation energy by 0.008 eV per atom, to −0.435."]}, "run_times": {"this_calculation": ["r²SCAN+rVV10 single point, 4 runs (3 atoms): from 3 s (700 k-points, light settings) to 19 s (700 k-points, spin-polarised, light settings) on 4 vCPUs, summing to 42 s.", "r²SCAN+rVV10 relaxation, 2 runs (3 atoms): 16 s (700 k-points, 7 steps) and 46 s (288 k-points, 11 steps) on 4 vCPUs.", "r²SCAN+rVV10 relaxation (3 atoms, 3,888 k-points, 6 steps): 17 s on 16 vCPUs (AMD EPYC).", "r²SCAN+rVV10 single point with band energies, 2 runs (3 atoms, 864 k-points): 7 s (bands at 14 k-points) and 11 s (bands at 389 k-points) on 4 vCPUs (AMD EPYC).", "r²SCAN+rVV10 single point with band energies (3 atoms, 864 k-points, bands at 1,251 k-points): 5 s on 16 vCPUs (AMD EPYC).", "r²SCAN+rVV10 single point with density of states (3 atoms, 2,673 k-points): 10 s on 4 vCPUs (AMD EPYC).", "r²SCAN+rVV10+SOC single point with density of states (3 atoms, 2,673 k-points): 18 s on 16 vCPUs (AMD EPYC).", "r²SCAN+rVV10+SOC single point with band energies (3 atoms, 2,673 k-points, bands at 11 k-points): 15 s on 16 vCPUs (AMD EPYC).", "Together these used 23 vCPU-minutes."]}}